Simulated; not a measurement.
{"formula": "Tl3BSeS2", "space_group": "P2_1/m", "property": "relaxed structure and formation energy", "method": {"name": "r²SCAN+rVV10", "program": "our DFT code"}, "notes": ["A learned potential took the relaxation's first steps, and DFT finished it. No distortion of lower symmetry was looked for, except any that an order of spins or orbitals brings, so the crystal may be unstable against one.", "The values with spin–orbit coupling rest on a further run, with no atom moved. All the others leave it out. In our tests on six compounds, our DFT code and VASP differed by 0.01 eV per atom on average in the coupling's effect on the formation energy.", "The hull is built from a list of measured and predicted phases of these elements, in the same method. Most of those were relaxed by a learned potential and then loosely by DFT, which in a few left the potential's cell as it was.", "Without spin–orbit coupling, which lowers free atoms of Tl, Pb, Bi and Po, the cohesive energy is too high.", "A label such as Tl1 counts that element's sites, in the structure's order.", "Our list of phases has no other structure of this formula, so none was compared.", "The gap in r²SCAN+rVV10 is typically 20 to 30% too narrow, by our tests.", "With spin–orbit coupling a gap in r²SCAN+rVV10 is usually too narrow, so it needn't be nearer the real one than the gap without."], "values": {"formation_energy_eV_per_atom": -0.471, "energy_above_hull_meV_per_atom": 28, "cohesive_energy_eV_per_atom": 3.65, "band_gap_eV": 1.2, "gap_is_direct": false, "least_direct_gap_eV": 1.42, "density_g_per_cm3": 7.15, "volume_Å3_per_atom": 25.45, "magnetic_order": "none", "formation_energy_with_spin_orbit_eV_per_atom": -0.413, "band_gap_with_spin_orbit_eV": 1.07, "least_direct_gap_with_spin_orbit_eV": 1.16, "dimensions_of_bonding": 3, "is_polar": false, "nearest_neighbours_Å": {"B–S": 1.81, "B–Se": 1.99, "Tl–S": 2.98}, "neighbours": {"Tl1": "4 S (2 at 2.98 and 2 at 3.47 Å), 2 B at 3.19 and 3.37 Å and 1 Se at 3.30 Å [1 more Se at 3.56 Å]", "Tl2": "4 S at 3.04 to 3.47 Å, 2 Se at 3.14 and 3.45 Å and 6 Tl at 3.72 to 3.90 Å [1 more Se at 3.84 Å]", "B": "2 S at 1.81 Å, 1 Se at 1.99 Å and 1 Tl at 3.19 Å", "Se": "1 B at 1.99 Å and 5 Tl (2 at 3.14, 1 at 3.30 and 2 at 3.45 Å)", "S": "1 B at 1.81 Å and 6 Tl at 2.98 to 3.47 Å"}, "lowest_mixture_of_other_formulas": [{"formula": "TlBS2", "space_group": "R-3m", "share_of_atoms": 0.571, "formation_energy_eV_per_atom": -0.556, "structure_is_from": "the Materials Project"}, {"formula": "Tl2Se", "space_group": "P3", "share_of_atoms": 0.429, "formation_energy_eV_per_atom": -0.424, "structure_is_by_analogy": true}], "energy_above_that_mixture_meV_per_atom": 28}, "structure": {"cell": {"a": 5.459, "b": 9.796, "c": 6.716, "beta": 97.26}, "sites": [["Tl", "2e", 0.1793, 0.25, 0.0185], ["Tl", "4f", 0.2721, 0.5584, 0.6742], ["B", "2e", 0.6168, 0.25, 0.7458], ["Se", "2e", 0.3102, 0.25, 0.5521], ["S", "4f", 0.2505, 0.5877, 0.1697]], "relaxed_in": "r²SCAN+rVV10", "before_relaxation": {"source": "a calculated one, made by putting other elements into a structure from the Materials Project or the Crystallography Open Database and relaxing it with the learned potential PET-OMat", "space_group": "P2_1/m", "cell": {"a": 5.695, "b": 10.181, "c": 6.835, "beta": 97.71}, "sites": [["Tl", "2e", 0.165, 0.25, 0.0036], ["Tl", "4f", 0.2853, 0.5536, 0.6712], ["B", "2e", 0.6181, 0.25, 0.7381], ["Se", "2e", 0.3158, 0.25, 0.5498], ["S", "4f", 0.2517, 0.5933, 0.1817]]}}, "notes_on_the_results": {"notes": ["Through its 1 Se and 4 S, Tl1 shares faces with 2 Tl, edges with 4 Tl and 1 B, and corners with 10 Tl (Tl–S/Se–Tl 73 to 173°) and 3 B. Through its 2 Se and 4 S, Tl2 shares faces with 2 Tl, edges with 4 Tl and 2 B, and corners with 13 Tl (Tl–Se/S–Tl 66 to 173°) and 2 B. Through its 1 Se and 2 S, B shares edges with 5 Tl, and corners with 7 Tl.", "The formation energy is relative to hcp Tl, α-rhombohedral B, trigonal Se and orthorhombic S₈.", "No moments survive from a start with parallel spins.", "The band gap is indirect, from a point near k = (0.09, 0, −0.39) to a point near k = (0.42, 0, 0.39). The least direct gap lies at a point near k = (0.01, 0, −0.31). Here k is in the reciprocal axes of the conventional cell."], "on_the_method": {"known_error": "On compounds with a large volume per atom in our tests, it missed measured formation enthalpies by 0.06 eV per atom and volumes by 1.7% on average. Its competing phases and elements may have used any of our builds. Put on one zero, their energies agreed within 0.13 meV per atom in nine of ten, but about one magnetic run in fifty ended in another state."}}, "run_times": {"relaxation_and_ground_state": ["The learned potential PET-MAD, first guess at the structure, which DFT may not use (14 atoms): 13 s on 4 vCPUs (Intel Xeon).", "Our DFT code, r²SCAN+rVV10 single point (14 atoms, 36 k-points, spin-polarised): 16 s on 16 vCPUs (Intel Xeon).", "Our DFT code, r²SCAN+rVV10 single point (14 atoms, 18 k-points): 11 s on 4 vCPUs (Intel Xeon).", "Our DFT code, r²SCAN+rVV10 relaxation, 2 runs (14 atoms): 15 s (120 k-points, 2 steps) and 16 s (36 k-points, 9 steps) on 16 vCPUs (Intel Xeon).", "Our DFT code, r²SCAN+rVV10 single point with band energies, 4 runs (14 atoms, 36 k-points): from 7 s (bands at 20 k-points) to 12 s (bands at 78 k-points) on 16 vCPUs (Intel Xeon), summing to 38 s.", "Our DFT code, r²SCAN+rVV10+SOC single point with band energies, 2 runs (14 atoms, 18 k-points): 16 s (bands at 16 k-points) and 21 s (with a search for the band edges over many further k-points) on 16 vCPUs (Intel Xeon).", "Together these used 34 vCPU-minutes."]}}